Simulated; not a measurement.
{"formula": "CeNi(PO4)2", "space_group": "P-3m1", "property": "electric field gradients and quadrupole couplings", "method": {"name": "r²SCAN+U (U = 1 eV on Ce and 2.4 eV on Ni)", "program": "our DFT code", "known_error": "In our tests on 74 crystals, none a known magnet or with a U, 83 quadrupole couplings lay typically 10% from the measured ones, but small ones can be far off, and in four salts with nearly degenerate d orbitals Fe's Mössbauer splittings were mostly 1.6 to 3 times too large."}, "notes": ["The gradients are for atoms at rest. Vzz is the tensor's principal value of largest size. A coupling is the size of eQVzz/h, for the isotope's tabulated quadrupole moment Q (Stone, IAEA, INDC(NDS)-0833, 2021). A site's number counts its element's sites in the structure's order.", "Spin–orbit coupling is left out, which can move the gradients at and beside Ce. In our tests it moved some heavy elements' by next to nothing, and Bi's in Bi₂Se₃ by over half.", "The gradient at Ni is less sure than the known error says. In our repeats of gradients over 0.3 × 10²¹ V/m² that passed our other checks, our DFT code's and VASP's sizes differed by over a quarter at 17 of 48 sites of Ni and 12 of 44 of Ir, against 4% of all others.", "The gradients are those of the magnetic state, whose order, uneven filling of the orbitals or slight distortion can give a site a gradient or an asymmetry that the structure's symmetry forbids. Where it makes a site's atoms differ, the largest is given. An NQR line leaves out the hyperfine field of that order, which would split it.", "The remaining notes are on the crystal's structure and ground state.", "In our tests on oxides of divalent Mn or Ni, the gap in r²SCAN with a U was mostly too narrow, by up to 1.8 eV.", "r²SCAN+U can choose the wrong magnetic order, or give one to a crystal that really has none."], "structure": {"cell": {"a": 5.09, "c": 6.542}, "sites": [["Ce", "1a", 0, 0, 0], ["Ni", "1b", 0, 0, 0.5], ["P", "2d", "1/3", "2/3", 0.216], ["O", "2d", "1/3", "2/3", 0.9822], ["O", "6i", 0.1679, 0.8321, 0.2875]], "relaxed_in": "r²SCAN+U (U = 1 eV on Ce and 2.4 eV on Ni)", "starting_structure": "a calculated one from the Alexandria database"}, "values": {"sites": {"Ce": {"Vzz_1e21_V_per_m2": null}, "Ni": {"Vzz_1e21_V_per_m2": -0.095, "asymmetry": 0.03, "isotope": "61Ni", "quadrupole_coupling_size_MHz": 0.371, "highest_NQR_line_MHz": 0.185}, "P": {"Vzz_1e21_V_per_m2": -0.93, "asymmetry": 0.01}, "O1": {"Vzz_1e21_V_per_m2": 5.24, "asymmetry": 0.0, "Vzz_axis": "along c (towards a neighbouring P)", "isotope": "17O", "quadrupole_coupling_size_MHz": 3.24, "highest_NQR_line_MHz": 0.973}, "O2": {"Vzz_1e21_V_per_m2": 8.21, "asymmetry": 0.77, "Vzz_axis": "towards a neighbouring P", "isotope": "17O", "quadrupole_coupling_size_MHz": 5.08, "highest_NQR_line_MHz": 1.39}}}, "ground_state": {"method": "r²SCAN+U", "program": "our DFT code", "energy_above_hull_meV_per_atom": 50, "magnetic_order": "antiferromagnetic"}, "notes_on_the_results": {"notes": ["In 10²¹ V/m², Vzz comes out as −34.8 (asymmetry 0.00) at Ce. That isn't given as a value, since the f shell may be partly filled, and this calculation can't be relied on for which of its orbitals are filled.", "By Löwdin's projections, O1's p orbital along the axis of Vzz holds 1.59 electrons, and the two across it 1.72 each on average; O2's p orbital along the axis of Vzz holds 1.57 electrons, and the two across it 1.75 each on average. These counts move charge from anions to cations, so they compare only between sites with like neighbours, and to about 0.03 electron. In our tests an imbalance of under 0.2 electron followed the gradient poorly."]}, "run_times": {"this_property": ["Our DFT code, r²SCAN+U single point with electric field gradients (24 atoms, 144 k-points, spin-polarised): 41 s on 16 vCPUs (Intel Xeon).", "Our DFT code, r²SCAN+U single point (24 atoms, 144 k-points, spin-polarised): 54 s on 16 vCPUs (Intel Xeon).", "Together these used 25 vCPU-minutes."]}}